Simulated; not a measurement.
{"formula": "NpCuPO", "space_group": "P4/nmm", "property": "magnetic ground state among collinear orders", "method": {"name": "r²SCAN", "program": "dft", "known_error": "On compounds of Ce, Yb and the actinides in our tests, it told rightly whether a magnet has a net moment or is an antiferromagnet in 29 of 41, and gave moments to 30 of 43 that have no magnetic order."}, "notes": ["The moments are spins alone, and a site's is that within a sphere whose radius is about 0.4 of its atom's shortest bond.", "The values with spin–orbit coupling rest on a further run, with no atom moved and the spins started along c. All the others leave it out.", "A partly filled 5f shell has several states in r²SCAN, and a calculation can end in one that is up to 0.1 eV per atom above the lowest, with another gap and another ranking of the magnetic orders. In our tests, r²SCAN's volumes for metals with moments on uranium, plutonium or americium ran from 6% too small to 15% too large.", "The moments on neptunium are the spins alone, without the orbital moment, which opposes the spin and is usually as large or larger. The real moments on neptunium, and their order, may be quite different, and in many such metals they vanish.", "DFT can miss strong correlation in the 5f bands of neptunium, so the real states at the Fermi level may be quite different.", "r²SCAN can give a metal moments that are too large, or that the real one lacks, and can choose the wrong order."], "caution": "Some of these results are doubtful; see the notes after them.", "structure": {"origin_choice": 2, "cell": {"a": 3.797, "c": 8.231}, "sites": [["Np", "2c", 0.25, 0.25, 0.3397], ["Cu", "2a", 0.75, 0.25, 0], ["P", "2c", 0.25, 0.25, 0.8283], ["O", "2b", 0.75, 0.25, 0.5]], "relaxed_in": "r²SCAN", "starting_structure": "a measured one from the Crystallography Open Database"}, "values": {"magnetic_order": "antiferromagnetic", "kind_of_order_is_decided_in_this_method": true, "net_moment_μB_per_formula_unit": 0.0, "site_moments_μB": {"Np": [2.81, -2.81], "P": [0.05, -0.05]}, "with_spin_orbit": {"sizes_of_spin_moments_μB": {"Np": 2.64}}, "without_it_on_the_same_k_points": {"sizes_of_spin_moments_μB": {"Np": 2.81}}, "list_of_orders_from_another_structure_or_filling": [{"order": "spins opposed in half of the Np–Np pairs at 3.74 Å, half at 3.82 Å and half at 6.16 Å", "energy_meV_per_magnetic_atom": -210}, {"order": "spins opposed in half of the Np–Np pairs at 3.74 Å, all at 3.82 Å and half at 6.16 Å", "energy_meV_per_magnetic_atom": -199}, {"order": "spins opposed in none of the Np–Np pairs at 3.74 Å, none at 3.82 Å and all at 6.16 Å", "energy_meV_per_magnetic_atom": -1.1}, {"order": "parallel spins", "energy_meV_per_magnetic_atom": 0}, {"order": "the ground state's order (spins opposed in all of the Np–Np pairs at 3.74 Å, none at 3.82 Å and all at 6.16 Å)", "energy_meV_per_magnetic_atom": 53}]}, "ground_state": {"method": "r²SCAN", "program": "dft", "energy_above_hull_meV_per_atom": 0}, "notes_on_the_results": {"notes": ["By their coarse meshes of k-points, the list's energies can be several meV off.", "Spins are opposed in all of the Np–Np pairs at 3.76 Å and in none at 3.80 Å. The spins form alternating (001) layers, 2.6 to 5.6 Å apart.", "This is the lowest state found from seven collinear starts. The list's distances and energies, per Np, are from rougher runs with fewer k-points, on the structure to which parallel spins first relaxed. With the two compared states relaxed and with the full k-points, this state lies 7.2 meV per Np below parallel spins. The order that is lowest in the list ends 33 meV per Np above this one. The list leaves out further states, from +67 up.", "Parallel spins gain 244 meV per Np by a distortion that changes the crystal's symmetry, to which an opposed order led, and the comparison allows for that. Much of that gain may come from another filling of the f orbitals, and not from the atoms' moves.", "A distortion to a lower symmetry strains the crystal by up to 0.4% and shifts atoms by up to 0.02 Å, which is averaged out in the structure that is given.", "The list is from before parallel spins gained 244 meV per Np, so its differences hold much of that gain, and aren't couplings of the spins.", "The ground state's bands, in r²SCAN, touch or overlap only slightly, and that functional can close a real gap."]}}